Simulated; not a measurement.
{"formula": "PrAlGe", "space_group": "I4_1md", "property": "barrier to an atom's migration", "of": {"atom": "Al", "mechanism": "interstitial", "path": "the easiest"}, "method": {"name": "a search for hops in the learned potential PET-OMat, which gave no path to be calculated in r²SCAN", "program": "UPET 0.3.1 and ASE 3.30", "known_error": "For self-interstitials in our tests, plain r²SCAN was within 0.06 eV of the measured barrier in four pure metals, and 0.8 eV above it in platinum."}, "notes": ["The search ran in the learned potential PET-OMat, in a supercell of 54 atoms that repeats every 11.7 Å, with the crystal's lattice held. The interstitial and its saddles were then relaxed again in a cell of 324 atoms (19.6 Å), whose energies are given.", "Within one search, any second potential only recalculates the energies, with no atom moved, and its figures aren't given here.", "The remaining notes are on the crystal's structure and ground state.", "Pr is calculated as trivalent, with its 4f electrons held in the core, so their moment and levels are left out. Its PAW file is pslibrary's, regenerated with an added f projector that was set by agreement with VASP."], "structure": {"cell": {"a": 4.301, "c": 14.702}, "sites": [["Pr", "4a", 0, 0, 0], ["Al", "4a", 0, 0, 0.416], ["Ge", "4a", 0, 0, 0.5825]], "relaxed_in": "r²SCAN", "starting_structure": "a measured one from the Crystallography Open Database"}, "values": {"barrier_eV": null}, "ground_state": {"method": "r²SCAN", "program": "our DFT code", "energy_above_hull_meV_per_atom": 0, "magnetic_order_without_4f_moments": "none"}, "notes_on_the_results": {"notes": ["No barrier is given, since in the learned potential PET-OMat the extra Al takes a site of Ge and pushes that atom out, which would then move on in its place.", "The interstitial can rest in several forms. The lowest turned up only along one of the paths, and is at (0.50, 0.00, 0.33), with 3 Al at 2.50 Å and 1 Ge at 2.89 Å (2 atoms of Ge have moved up to 2.9 Å). Form A, which is 0.16 eV higher, is at (0.18, 0.50, 0.08), with 2 Ge at 2.57 to 2.92 Å, 3 Al at 2.64 Å and 3 Pr at 2.84 Å (1 atom of Ge has moved 1.2 Å). Form B, which is 0.68 eV higher, is a pair of Al atoms 2.55 Å apart that share one Al site. Form C, which is 0.85 eV higher, is at (0.00, 0.11, 0.15), with 2 Al at 2.57 Å, 3 Pr at 2.70 to 2.98 Å and 2 Ge at 2.79 Å.", "Energies are counted from the interstitial's lowest form. The interstitial's lowest hops are one from form A to form A, of 1.54 Å along a, with its saddle at 0.48 eV; one from form B to form C, in which 2 atoms move together, by 1.27 and 1.01 Å, at 0.86 eV; one from form C to form C, of 3.38 Å along a, at 0.92 eV; one from form A to form C, of 2.08 Å, at 0.92 eV; one from form B to form B, in which 3 atoms move together, by 3.98, 1.27 and 1.27 Å, at 1.92 eV. Of 40 candidate hops, 32 were followed to a saddle, and 21 of those proved to be several hops in a row. The search dropped 6 of the 40 beforehand, for lying over about 5 eV halfway or for sliding to another resting place.", "As the potential relaxes them, without DFT, the hops that it followed to a saddle cross the crystal along a, or along a like direction in a separate row at 0.86 eV, which fails a check and may be far off. That figure doesn't count as a value. Every barrier, place, length and energy here, but the perfect crystal's, comes from structures that the learned potential relaxed and DFT didn't."]}, "run_times": {"this_property": ["The learned potential PET-OMat, relaxations and nudged elastic bands for an interstitial's hops, then single points of the smaller cell in MACE-MPA-0 (55 atoms, at least 32 paths, minima and saddles relaxed again with 325 atoms): 58 min on 16 vCPUs (AMD EPYC)."]}}